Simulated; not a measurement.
{"fragment": "H", "formula": "H", "covered_by": "O*, 15 in the cell, or 13.0 a nm²", "face": "NiSi(111)", "about": "Part of a network of reactions for the thermal atomic layer deposition of NiSi on itself. The slab was cut from the crystal at rev-vdW-DF2's lattice (a = 5.156, b = 3.364, c = 5.600 Å), and is 8.2 Å thick, with its lowest 57% of atoms held and Ni and Si outermost. In rev-vdW-DF2 it had the lowest surface energy, by only 1 to 3%, of 39 endings of 9 low-index faces that aren't polar, each in its smallest cell, at chemical potentials midway between those of the film's equilibria with its two neighbouring solids. In rev-vdW-DF2's tests of this slab with Cl, CO and an adatom, a finer k-mesh than the energies' moved an energy of adsorption by up to 0.01 eV (0.8%), a wider cell (where the site was the same) by 0.009 eV (0.7%), and more held layers by 0.03 eV (2.3%), where the percentages are of those energies' mean size.", "method": "Plane-wave PAW DFT in our DFT code. rev-vdW-DF2 made the structures and vibrations, from starts that learned potentials proposed, and r²SCAN+rVV10, optB88-vdW and RPBE are single points on those structures. optB88-vdW is close kin to rev-vdW-DF2, so their agreement shows little. RPBE has no dispersion, so it binds large fragments too weakly, to the slab and to each other. A star marks what is adsorbed. Energies are electronic, with no zero-point energy unless they say so. PET-MAD ran with D3 dispersion. The slab is Ni42Si48, with its lowest 51 atoms held, in a cell of 1.16 nm² by 22.5 Å, with a dipole correction. Its k-mesh is 2×2 shifted for structures and 3×3 shifted for energies, which are extrapolated from a Gaussian smearing of 0.2 eV. Each energy had a search for lower electronic states. rev-vdW-DF2's also tested for a magnet, and the other methods have spin only where it found one. In a bond or a structure the slab's atoms are marked (s) and the layer's (l), and z is from the slab's highest atom under the layer alone. Atoms count as bonded within 1.22 times the sum of their covalent radii plus 0.1 Å, and hollows of different stacking aren't told apart. Wavenumbers are with the slab held still, so by the reduced mass the stretch of a bond to one of its atoms is too low, by up to about half where that atom is much the lighter. The layer is held still too, so the stretch of a heavy atom's bond to one of its light atoms can be several times too low. The layer's copies are spectators, and whatever the equation names is added to them. Every structure has that same count, which stay whole on the slab but are arranged anew, and its energy is taken against the layer alone, as its own search arranged it, which needn't be the lowest way. What is added can squeeze the spectators into the rest of a small cell, which can cost more than on a wide face at this coverage. Only a metal atom that is added, bare or in a complex, may bond to spectators, and not if one of its ligands is their like. Any other bond to one counts as another species, and so as another step. Whether such a layer would form, or last at a process's temperature, isn't tested here.", "the_layer_alone_in_rev-vdW-DF2": {"copies_by_their_bonds": {"O to 2 Si": 9, "O to 1 Ni and 2 Si": 3, "O to 2 Ni and 1 Si": 2, "O to 3 Si": 1}, "copies_under_a_slab_atom": 1, "it_rebuilds_the_face": "It moves atoms of the slab by up to about 1.6 Å."}, "known_errors": ["Against 9 binding energies of H, O and small molecules on Ru, Rh and Ir, derived from measurements, the mean absolute error was 0.33 eV (29% of the mean size) in rev-vdW-DF2, 0.49 (43%) in r²SCAN+rVV10, 0.33 (29%) in optB88-vdW and 0.29 (25%) in RPBE. In rev-vdW-DF2, all of them were too strong. RPBE's error is mostly that of NH₃ and two alkanes, which it binds too weakly or not at all. In rev-vdW-DF2, 7 differences between them of over 0.2 eV (0.61 on average) were 25% off, and 100% had the right sign. So rev-vdW-DF2 missed our pass mark (0.2 eV and 25%, with differences under 50% off and 85% right in sign). Trends between faces are barely tested. No measured case had a halogen, a precursor or a large ligand, or was on Mo or a compound.", "That check is of clean faces. Among spectators only two values were checked, water's binding among O on Ru and CO's barrier to burning among O on Rh (with 0.44 of a layer, against the measured 0.5), and the mean absolute error was 0.18 eV (20% of the mean size) in rev-vdW-DF2, 0.33 (37%) in r²SCAN+rVV10, 0.18 (21%) in optB88-vdW and 0.27 (30%) in RPBE. These are too few for a pass.", "A lower arrangement may exist. A fragment that is no step's reactant has seldom had such a start.", "Of 161 random states and tops on covered faces, a search twice as long from another seed found one lower by over 0.1 eV for 29 (18%), by 1.12 eV at most, and only a higher one for 25. It found one for 1 of the 2 that had none.", "In 14 random cases with no spin in the narrower cells, VASP's r²SCAN+rVV10 gave the saddles' heights over their two ends within 0.008 eV of this program's on average (1.0% of their mean size), and 0.04 eV at worst."], "search": "The learned potential PET-MAD relaxed 118 starts, and then 96 changes to the lowest. Some were set aside, as one of the slab's atoms left its site (13 starts); it bonded to a spectator (7 starts); two spectators came within bonding distance (2 starts). Another learned potential relaxed the lowest again. DFT relaxed 4 of the proposed structures.", "reaction": "0.5 H2(g) → H*", "its_energy_eV": {"clean": {"rev-vdW-DF2": -0.61, "r²SCAN+rVV10": -0.74, "optB88-vdW": -0.61, "RPBE": -0.53}}, "in_rev-vdW-DF2": {"bonded": "H to 1 Ni and 1 Si", "bonded_on_the_clean_face": "H to 1 Si", "bonds_to_the_slab_Å": {"H1–Ni(s)": [1.55], "H1–Si(s)": [1.71]}, "bader_charge_e": -0.36, "work_function_eV": {"the_layer_alone": 6.05, "with_it": 5.97}, "wavenumbers_cm-1": "452 1107 1630", "to_the_nearest_spectators_Å": ["H1–O(l) 2.47", "H1–O(l) 2.52", "H1–O(l) 2.70"], "structure_Å": "H1 0.00 0.00 -0.11; Si(s) 0.42 0.90 -1.50; Ni(s) -0.98 -0.74 -1.05; O(l) 1.60 1.86 -0.41; O(l) -0.38 -2.46 -0.49; O(l) 2.03 -1.68 0.46"}, "doubts": ["Some of these results are doubtful; see the notes after them."], "notes_on_the_results": {"doubts": ["H*, with the layer, moves an atom of the slab by about 1.79 Å, so it doesn't simply lie on the face as that was cut.", "In rev-vdW-DF2 2 of 4 starts of H* didn't stay as they were. The lowest of those moved an atom of the surface by 3.3 Å, 1.12 eV below the given state, which may be short-lived."]}, "run_times": ["a search for a fragment's layers with the learned potential PET-MAD (111 atoms): 2,216 s on 16 vCPUs (AMD EPYC).", "anneals by molecular dynamics, and relaxations with a learned potential, and not DFT (105 atoms): 117 s on one shared H100.", "relaxations with a learned potential, and not DFT, 2 runs (105 to 106 atoms): 1 to 2 s each on one shared H100.", "rev-vdW-DF2 relaxation of a slab in our DFT code, 7 runs (105 to 106 atoms): 81 to 521 s each on 16 vCPUs (AMD EPYC, Intel Xeon).", "rev-vdW-DF2 single point on a slab in our DFT code, with a search for lower electronic states, 5 runs (105 to 106 atoms): 76 to 413 s each on 16 vCPUs (AMD EPYC, Intel Xeon).", "a search for a fragment's poses with the learned potential PET-MAD (91 atoms): 100 s on 16 vCPUs (AMD EPYC).", "a search for a fragment's poses among spectators with the learned potential PET-MAD (106 atoms): 2,515 s on 16 vCPUs (Intel Xeon).", "r²SCAN+rVV10 single point on a slab in our DFT code, with a search for lower electronic states, 3 runs (105 to 106 atoms): 135 to 200 s each on 16 vCPUs (AMD EPYC).", "optB88-vdW single point on a slab in our DFT code, with a search for lower electronic states, 3 runs (105 to 106 atoms): 62 to 65 s each on 16 vCPUs (AMD EPYC, Intel Xeon).", "RPBE single point on a slab in our DFT code, with a search for lower electronic states, 3 runs (105 to 106 atoms): 44 to 72 s each on 16 vCPUs (AMD EPYC, Intel Xeon).", "rev-vdW-DF2 force constants of an adsorbate by finite differences in our DFT code (106 atoms): 96 s on 16 vCPUs (AMD EPYC)."]}